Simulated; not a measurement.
{"material": "amorphous Ge₃₈Sb₂₉Se₃₃", "nominal_atomic_percent": {"Ge": 38.0, "Sb": 29.0, "Se": 33.0}, "how_its_cells_were_made": "A learned potential (a NEP) cooled 6 melts of about 100 atoms (starting temperature 1200 K) at 0.7 K/ps, under 0.3 GPa, and another, PET-MAD, annealed them. VASP, in r²SCAN+rVV10 without spin, then relaxed each glass's atoms and volume at 0 K. The melts were cooled under a load, which was chosen to bring six trial glasses near their measured densities. So fast a quench leaves more disorder than a real glass has, and the composition may really crystallise or unmix.", "cell": "Number 1 of 6. One cell's values scatter about the glass's.", "atoms_in_the_cell": {"Ge": 37, "Sb": 28, "Se": 32}, "structure": {"method": "A learned potential's quench, last relaxed in r²SCAN+rVV10 by our DFT code.", "cubic_cell_side_angstrom": 13.906, "positions_angstrom": {"Ge": [[8.89, 8.45, 3.85], [10.72, 12.92, 8.41], [2.66, 1.89, 8.94], [6.44, 8.12, 6.99], [10.65, 1.53, 10.79], [11.37, 7.34, 0.67], [7.67, 1.67, 8.15], [5.26, 5.14, 0.39], [7.34, 2.71, 12.11], [2.92, 4.71, 3.95], [9.12, 2.74, 0.01], [7.76, 6.13, 4.49], [11.78, 12.86, 3.74], [4.78, 8.48, 8.78], [5.09, 1.76, 12.65], [3.77, 0.71, 10.8], [13.37, 1.42, 7.46], [9.1, 7.36, 13.25], [1.18, 5.79, 1.17], [13.07, 6.75, 9.77], [7.03, 4.6, 10.48], [9.4, 0.84, 1.64], [7.44, 12.03, 7.0], [12.54, 11.0, 2.22], [13.26, 8.26, 6.84], [6.53, 12.0, 13.09], [8.21, 1.07, 10.49], [10.79, 9.19, 2.23], [11.99, 10.05, 11.73], [4.06, 12.3, 1.91], [11.6, 4.91, 1.68], [1.38, 4.26, 6.96], [6.24, 10.26, 5.82], [3.07, 2.01, 1.85], [7.29, 12.72, 10.79], [4.63, 6.68, 12.33], [11.41, 2.28, 12.99]], "Sb": [[1.32, 10.02, 2.42], [11.67, 1.54, 2.91], [5.76, 0.14, 0.76], [8.76, 11.16, 9.14], [10.03, 1.19, 6.88], [1.42, 11.87, 12.81], [3.25, 6.29, 8.51], [4.23, 10.64, 12.64], [4.21, 9.69, 1.4], [9.41, 12.79, 5.27], [4.92, 12.59, 9.48], [6.83, 4.22, 7.84], [5.7, 0.18, 7.15], [0.61, 11.83, 9.14], [12.49, 11.3, 7.11], [3.66, 10.49, 4.97], [2.98, 10.43, 7.83], [5.98, 8.71, 11.16], [7.55, 0.19, 3.48], [6.89, 4.16, 2.76], [8.97, 7.6, 7.8], [9.25, 5.03, 6.53], [12.22, 12.32, 13.79], [8.46, 10.55, 0.63], [11.36, 5.34, 11.26], [13.19, 1.02, 0.6], [1.58, 7.87, 10.24], [12.43, 7.84, 4.13]], "Se": [[1.68, 13.81, 7.77], [4.58, 4.91, 10.65], [12.99, 8.19, 13.08], [3.57, 3.37, 13.63], [10.02, 9.08, 5.93], [0.74, 3.24, 9.26], [2.32, 7.18, 12.61], [9.45, 9.68, 12.2], [11.86, 8.85, 9.46], [13.06, 3.97, 12.57], [10.86, 3.52, 9.42], [13.44, 13.12, 5.48], [1.64, 0.34, 11.83], [4.56, 2.83, 3.69], [1.94, 8.16, 6.78], [8.31, 2.59, 4.31], [3.75, 2.75, 7.11], [1.68, 12.69, 1.41], [5.55, 6.66, 5.27], [3.98, 12.96, 4.2], [9.64, 13.17, 13.65], [1.16, 3.57, 2.47], [0.18, 2.66, 5.54], [9.09, 4.89, 1.06], [12.87, 5.9, 7.53], [3.66, 6.21, 1.94], [7.26, 8.11, 0.69], [11.48, 5.47, 4.06], [7.19, 10.17, 3.58], [12.11, 13.61, 10.29], [0.93, 7.31, 3.24], [8.11, 6.72, 10.97]]}}, "density": {"method": "The volume that VASP's r²SCAN+rVV10 gave after the learned potential's quench.", "known_error": "It was about 4% under the measured density in 32 chalcogenide glasses and films.", "g_per_cm3": 5.33}, "thermal_conductivity": {"method": "Calculated by the harmonic theory of Allen and Feldman, in r²SCAN+rVV10 without spin, by our plane-wave PAW DFT code. That relaxed the cell's atoms again at its volume, to 0.003 eV/Å, and found its force constants by perturbation theory, at 300 eV and Γ. They were interpolated to 4×4×4 wavevectors. The long-ranged forces of the Born charges are left out in this cell, where the filled and empty levels at that k-point, which may be a defect's, lie within 0.5 eV, and the levels there are smeared by 0.05 eV. A mode's diffusivity sums its couplings to the others by the heat flux, and we gave that sum's delta function a Gaussian's standard deviation of 0.4 meV, which is four spacings of the lower half of the modes. The modes have Bose–Einstein statistics, and the structure is frozen at every temperature. Anharmonicity, the long free paths of sound waves, any electrons' heat and a film's interfaces are left out.", "known_error": "It usually reads low, and it failed its check on changes. For about 35 chalcogenide glasses and films at room temperature, it gave a median of about 0.75 of the measured value, and 0.6 to 1.15 for eight in ten. Most bulk selenides read about 0.7, as did Ge₂Sb₂Te₅, the best-measured film, while one laboratory's films and two Te-rich glasses mostly read high. It followed the changes among bulk Ge–Ga–Se glasses, but among like tellurides it did worse than assuming none. Other temperatures are unchecked, and many such glasses soften or crystallise below 600 K.", "at_300_k_w_per_m_k": 0.182, "along_x_y_and_z_at_300_k_w_per_m_k": [0.172, 0.185, 0.19], "by_temperature_w_per_m_k": {"100 K": 0.166, "150 K": 0.176, "200 K": 0.179, "250 K": 0.181, "300 K": 0.182, "400 K": 0.183, "500 K": 0.184, "600 K": 0.184}}, "run_times": ["r²SCAN+rVV10 relaxation, perturbation theory and Allen–Feldman sums in our DFT code (97 atoms): 756 s on 16 vCPUs (AMD EPYC)."]}